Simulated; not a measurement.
{"formula": "Cu3MgScSe4", "space_group": "P-43m", "property": "Raman spectrum", "method": {"name": "harmonic modes at Γ, from force constants, Born charges and Raman tensors by perturbation theory in r²SCAN, with Placzek's formula for a powder's areas at 532 nm and 300 K, off resonance", "program": "The DFT code, with our own scripts for the modes, their symmetries and their areas", "known_error": "In our tests on 40 insulators, half of 110 measured Raman lines were met within 1.4%, and nine in ten within 7%; the line of largest area was the one that is measured strongest in 8 of 10 crystals (whose spectra we took from memory), and no efficiency was set against a measured one."}, "notes": ["Strongest means of largest area. Widths aren't calculated, and a narrow line may stand taller.", "Only a few kinds of bond are examined in naming a mode's motion, so it may also stretch others.", "Copper's filled 3d levels lie too high in r²SCAN, which often makes the gap far too narrow, so the electrons' response may be several times too large.", "Stability away from Γ wasn't calculated.", "The remaining notes are on the crystal's structure and ground state.", "r²SCAN puts Cu's and Ag's filled d levels too high, so such a compound's gap is typically 0.6 to 1.1 eV too narrow, and can close."], "caution": "Some of these results are doubtful; see the notes after them.", "values": {"lines_allowed_by_symmetry": 7, "strongest_line_cm-1": 141, "strongest_line_percent_of_area": 32, "strongest_line_efficiency_1e-9_per_cm_per_sr": 570, "total_efficiency_1e-9_per_cm_per_sr": 1800, "lines": [{"frequency_cm-1": 102, "symmetry": "T2", "area_percent_of_strongest": 46, "kinetic_energy_and_motion": "Se 51%, Cu 20%, Sc 18%"}, {"frequency_cm-1": 112, "symmetry": "T2", "area_percent_of_strongest": 9, "kinetic_energy_and_motion": "Cu 81%, Se 15%"}, {"frequency_cm-1": 141, "symmetry": "T2", "area_percent_of_strongest": 100, "kinetic_energy_and_motion": "Cu 62%, Se 37%; stretches Cu–Se"}, {"frequency_cm-1": 144, "symmetry": "E", "area_percent_of_strongest": 84, "kinetic_energy_and_motion": "Se 100%"}, {"frequency_cm-1": 246, "symmetry": "A1", "area_percent_of_strongest": 65, "kinetic_energy_and_motion": "Se 100%"}, {"frequency_cm-1": 269, "symmetry": "T2", "area_percent_of_strongest": 4, "kinetic_energy_and_motion": "Mg 76%, Sc 16%"}, {"frequency_cm-1": 331, "symmetry": "T2", "area_percent_of_strongest": 1, "kinetic_energy_and_motion": "Sc 57%, Se 36%; stretches Sc–Se"}], "optical_modes_by_where_symmetry_allows_them": {"Raman": "A1 + E", "Raman and infrared": "5T2", "neither Raman nor infrared": "2T1"}, "mean_electronic_permittivity": 6.69}, "structure": {"cell": {"a": 5.816}, "sites": [["Cu", "3c", 0, 0.5, 0.5], ["Mg", "1a", 0, 0, 0], ["Sc", "1b", 0.5, 0.5, 0.5], ["Se", "4e", 0.252, 0.252, 0.252]], "relaxed_in": "r²SCAN", "starting_structure": "a calculated one from the Alexandria database"}, "ground_state": {"method": "r²SCAN", "program": "dft", "energy_above_hull_meV_per_atom": 96, "magnetic_order": "none"}, "notes_on_the_results": {"notes": ["The line at 144 cm⁻¹ is 84% as strong as the strongest, so a small error could make them change places.", "With a least direct gap of only 1.57 eV in r²SCAN, the Raman strengths are rough, and in our test a gap of 1.2 eV gave ZnO the wrong strongest line. They grow fast as a gap narrows, so any error in the gap shows in them, and a laser of 2.33 eV that is near the real gap, or above it, gives other strengths, by resonance.", "Polar modes are given at their transverse frequencies, with only the Raman area that is scattered within about 15 cm⁻¹ of those. Their longitudinal and oblique waves scatter at other frequencies, up to 353 cm⁻¹, and are left out of the lines, the total and the shares."]}, "run_times": {"this_property": ["r²SCAN DFPT Γ-point phonons, permittivity and Born charges with their ground state (9 atoms, 5×5×5 k-mesh, further k-points of its own for the field's response): 53 s on 16 vCPUs (Intel Xeon).", "r²SCAN DFPT Raman tensors and χ⁽²⁾ with their ground state (9 atoms, 4×4×4 k-mesh, further k-points of its own for the field's response): 1.7 min on 16 vCPUs (Intel Xeon).", "Together these used 41 vCPU-minutes."]}}